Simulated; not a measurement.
{"formula": "Ti2Ni2Zn", "space_group": "P4/mbm", "property": "Bader charges", "method": {"name": "r²SCAN, with Bader's analysis of the density", "program": "our DFT code", "known_error": "In our tests on over 100 crystals, our DFT code's and VASP's mean charges of an element differed by 0.01 e in the median, and by about 0.3 e at most, in perchlorates, where our DFT code's match a calculation with all the electrons."}, "notes": ["A Bader charge is not an oxidation state: in a salt it's usually smaller, and in an alloy it also counts how the atoms share the space.", "Our own script averages the atoms' charges, and gives any maximum of the density on a bond between two like atoms of a non-metal or metalloid to those atoms.", "Electrons between the atoms, as in an electride, count as an atom's unless the density has a maximum there."], "structure": {"cell": {"a": 6.793, "c": 2.946}, "sites": [["Ti", "4g", 0.1701, 0.6701, 0], ["Ni", "4h", 0.3723, 0.8723, 0.5], ["Zn", "2b", 0, 0, 0.5]], "relaxed_in": "r²SCAN", "starting_structure": "a calculated one from the Alexandria database"}, "values": {"mean_charges_e": {"Ti": 1.37, "Ni": -1.22, "Zn": -0.3}, "mean_basin_volumes_Å3": {"Ti": 10.1, "Ni": 15.9, "Zn": 16.0}}, "ground_state": {"method": "r²SCAN", "program": "our DFT code", "energy_above_hull_meV_per_atom": 5, "magnetic_order": "none"}, "run_times": {"this_property": ["Our DFT code, r²SCAN single point with Bader charges (10 atoms, 600 k-points): 32 s on 4 vCPUs (AMD EPYC)."]}}